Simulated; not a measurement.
{"formula": "AgSbO3", "space_group": "Fd-3m", "property": "relaxed structure and ground state", "method": {"name": "PBEsol", "program": "dft", "in_general": "The crystal is relaxed with density functional theory in a plane-wave PAW code, using PBEsol, a GGA functional, with spin. DFT starts from a learned potential's guess (PET-MAD or PET-OMat) where that lies near the starting structure, and from the starting structure too where the guess goes far. A few collinear magnetic orders are tried wherever a moment survives, and the relaxation keeps the starting symmetry unless such an order lowers it. All this is at 0 K, for perfectly ordered crystals, without zero-point energy, spin–orbit coupling, a Hubbard U or long-range dispersion forces."}, "structure": {"origin_choice": 2, "cell": {"a": 10.288}, "sites": [["Ag", "16c", 0, 0, 0], ["Sb", "16d", 0.5, 0.5, 0.5], ["O", "48f", 0.4232, 0.125, 0.125]], "relaxed_in": "PBEsol", "starting_structure": "a measured one from the Crystallography Open Database", "before_relaxation": {"space_group": "Fd-3m", "origin_choice": 2, "cell": {"a": 10.244}, "sites": [["Ag", "16c", 0, 0, 0], ["Sb", "16d", 0.5, 0.5, 0.5], ["O", "48f", 0.426, 0.125, 0.125]]}}, "values": {"volume_Å3_per_atom": 13.61, "density_g_per_cm3": 6.77, "formation_energy_eV_per_atom": -0.992, "band_gap_eV": 0.2, "least_direct_gap_eV": 0.2, "magnetic_order": "none"}, "measured": ["Measured at 298 K: a = 10.244 Å (Laurita et al., Inorganic Chemistry, 2013; COD 4336321). The relaxed volume is 1.3% larger. In the measured cell, the relaxed fractional coordinates put every atom within 0.03 Å of its measured place."], "notes_on_the_results": {"notes": ["Relaxed AgSbO₃: space group Fd-3m, 20 atoms in the primitive cell, 13.61 Å³ per atom, 6.77 g/cm³", "Neighbours: Ag has 6 O at 2.55 Å. Sb has 6 O at 1.98 Å [SbO₆ octahedron, angles 84 to 96°]. O has 2 Sb at 1.98 Å (133° apart) and 2 Ag at 2.55 Å. The shortest Ag–Ag distance is 3.64 Å, Ag–Sb 3.64 Å and Sb–Sb 3.64 Å.", "Formation energy: −0.992 eV per atom, from fcc Ag (space group Fm-3m), rhombohedral Sb (space group R-3m) and O₂ molecules.", "Magnetism: no moments. No lower state came from starting with parallel or opposed spins.", "Band gap (PBEsol): 0.20 eV, direct, at Γ."]}, "run_times": {"this_calculation": ["PBEsol single point, 6 runs (20 atoms): from 7 s (4×4×4 k-mesh, light settings) to 18 s (4×4×4 k-mesh, spin-polarised) on 4 vCPUs (AMD EPYC), summing to 69 s.", "PBEsol relaxation (20 atoms, 4×4×4 k-mesh, 5 steps): 18 s on 4 vCPUs (AMD EPYC).", "PBEsol single point with band energies, 2 runs (20 atoms, 5×5×5 k-mesh): 10 s (bands at 12 k-points) and 14 s (bands at 32 k-points) on 4 vCPUs (AMD EPYC).", "Together these used 7.4 vCPU-minutes."]}}